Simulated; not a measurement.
{"formula": "NiZn", "space_group": "C2/m", "property": "optical response and colour of a metal", "method": {"name": "r²SCAN", "program": "dft", "known_error": "In our tests on 21 metals, its reflectance near 633 nm missed the measured one by 4 percentage points in the median, but by 19 to 28 in copper, TiN and AuAl₂, and in an earlier test by 38 in VN."}, "notes": ["The spectrum is that of independent particles, without local fields or spin–orbit coupling. The free electrons' damping isn't calculated, but taken as 0.1 eV. The transitions between bands are smeared by 0.1 eV, and their lifetimes, which would smooth peaks and dips, are left out.", "A reflectance is a flat surface's at normal incidence, and the colour is that of its mirror reflection in daylight. They and ε are means over polarisations. The film is free-standing and has that mean ε, and the sunlight is AM1.5G. The sphere is far smaller than the wavelength, and a value for a range is a mean over photon energy.", "The lowest plasmon is taken as the first energy at which ε₁ rises through zero with an ε₂ under 2, or under 5 if that zero is sharp. The strongest peak of energy loss can lie far higher. Over 8 eV ε₁ often grazes zero, so the plasmon can be many eV wide, and another zero could have counted. Its energy hasn't been tested against measurement."], "caution": "The crystal's structure or ground state is in some doubt; see the notes after the results.", "structure": {"cell": {"a": 9.041, "b": 2.621, "c": 4.241, "beta": 111.72}, "sites": [["Ni", "4i", 0.1285, 0, 0.3119], ["Zn", "4i", 0.3807, 0, 0.1936]], "relaxed_in": "r²SCAN", "starting_structure": "a calculated one from the Alexandria database"}, "values": {"unscreened_plasma_energy_of_free_electrons_eV": 5.71, "least_unscreened_plasma_energy_over_polarisations_eV": 5.19, "polarisation_of_plasmon_and_onset": "in the direction in which the crystal conducts best", "lowest_plasmon_eV": 13.4, "interband_onset_eV": null, "reflectance_percent": {"450 nm": 45, "550 nm": 49, "633 nm": 55, "650 nm": 56}, "permittivity_at_633_nm": {"ε1": -4.9, "ε2": 15}, "interband_ε2": {"0.5 eV": 47, "0.75 eV": 29, "1 eV": 28, "1.25 eV": 24, "1.5 eV": 20, "2 eV": 14, "3 eV": 9.5, "5 eV": 7.2}, "plasmonic_quality_−ε1/ε2_at_633_nm": 0.33, "colour_CIELAB": {"L*": 76, "a*": 2, "b*": 5, "C*": 6}, "sunlight_absorbed_by_an_opaque_piece_percent": 39, "daylight_through_a_10_nm_film_percent": 32, "width_of_hyperbolic_range_eV": 0.0, "absorption_of_a_small_sphere_in_water_um2_per_um3": {"400 to 700 nm": 19, "700 to 1350 nm": 5.9}, "mean_interband_ε2_from_800_to_2500_nm": 28}, "ground_state": {"method": "r²SCAN", "program": "dft", "energy_above_hull_meV_per_atom": 68, "magnetic_order": "none"}, "notes_on_the_results": {"notes": ["The free electrons' plasma energy is 5.71 eV (6.5 at 29° from a, 5.3 at 51° from c and 5.2 along b). The plasmon is given for light polarised in the direction in which the crystal conducts best. With the transitions between bands, the lowest plasmon lies at 13.40 eV, where that polarisation's ε₁ rises through zero and ε₂, with the free electrons' part, is 1.3.", "Up to 8 eV, the mean ε₂ of the transitions between bands has a local peak of 16 at 3.9 eV. For light polarised in the direction in which the crystal conducts best, the ε₂ of the transitions between bands is already over 1 at 0.3 eV, the lowest energy that is looked at, so no onset is given. A clear window, in which it stays under 1 just above the plasmon, is looked for only where the plasmon lies under 5 eV.", "At 633 nm, by axis, ε is −9.0 + 19i at 33° from a, −3.1 + 13i at 55° from c and −2.6 + 12i along b. Depending on the polarisation, the reflectance runs from 50 to 63%, a contrast of 13 points.", "Between 0.5 and 5 eV, a small sphere of it in water absorbs with its most prominent peak at 3.08 eV, where its cross-section for each volume is 25 μm² per μm³ and ε is −3.5 + 10i for the polarisation that absorbs most. By 5 eV that cross-section has risen further, to 73. The sphere's plasmon needs ε₁ near −3.5 and a small ε₂.", "From 2.23 eV to 4.05 eV, ε₁ is negative for one polarisation and positive for another. But to count as hyperbolic it has to be larger in size than ε₂ in both, and no such range is 0.05 eV wide. Within that stretch it comes nearest at 2.98 eV, where ε is −4.3 + 11i at 26° from c and 3.6 + 8.9i at 48° from a.", "The remaining notes are on the crystal's structure and ground state.", "The crystal lies 68 meV per atom above another structure of this formula, a measured one (COD 1538139) in space group P4/mmm."]}, "run_times": {"this_property": ["r²SCAN single point with independent-particle optics (4 atoms, 1,280 k-points, 640-point k-mesh for the optics, 57 bands, k·p interpolation between the k-points): 84 s on 4 vCPUs (Intel Xeon)."]}}